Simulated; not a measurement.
{"formula": "La2GeO2S3", "space_group": "Pnma", "property": "refractive index and optical absorption", "method": {"name": "r²SCAN by independent particles, moved to HSE06's gap, without excitons, local fields, phonons or spin–orbit coupling", "program": "dft", "known_error": "In our tests on 54 crystals with direct gaps over 1.2 eV, it missed the refractive index measured below the gap by 3% on average, while Abbe numbers were about a quarter too high, and absorption near the edge was often only half the measured."}, "notes": ["r²SCAN misplaces the f levels of La, so the transitions from or to them are unreliable.", "The onsets share the error of HSE06's gap. In our tests on 150 semiconductors to which it gave 1 to 4 eV, HSE06 missed the measured gap by 0.3 eV on average, and was up to about 1 eV too narrow in ionic ones.", "Coordinates of k are in the reciprocal axes of the conventional cell.", "The remaining notes are on the crystal's structure and ground state.", "The gap in r²SCAN is typically 20 to 30% too narrow, by our tests."], "values": {"refractive_index_at_long_wavelengths": 2.32, "electronic_permittivity": 5.4, "refractive_index_at_589_nm": 2.41, "refractive_index_at_589_nm_by_polarisation": {"along a": 2.42, "along b": 2.48, "along c": 2.34}, "birefringence_at_long_wavelengths": 0.116, "birefringence_at_589_nm": 0.141, "abbe_number": 20, "onset_of_direct_absorption_at_1_per_μm_eV": 3.79, "onset_above_band_gap_eV": 0.29, "onset_of_direct_absorption_at_10_per_μm_eV": 4.33, "direct_absorption_at_589_nm_per_μm": 0, "efficiency_of_an_ideal_solar_cell_0.5_μm_thick_by_direct_absorption_percent": 0.3}, "structure": {"cell": {"a": 5.839, "b": 18.302, "c": 5.919}, "sites": [["La", "8d", 0.2476, 0.066, 0.0032], ["Ge", "4c", 0.3496, 0.25, 0.4065], ["O", "8d", 0.0012, 0.001, 0.7484], ["S", "4c", 0.2374, 0.25, 0.0401], ["S", "8d", 0.2449, 0.1418, 0.5175]], "relaxed_in": "r²SCAN", "starting_structure": "a guess, made by putting other elements into another crystal's structure, and relaxing or resizing it with learned potentials"}, "ground_state": {"method": "r²SCAN", "program": "dft", "energy_above_hull_meV_per_atom": 0, "magnetic_order": "none"}, "notes_on_the_results": {"notes": ["Every transition is moved up by 0.76 eV, which makes the least direct gap 3.74 eV, as in HSE06. The band gap in HSE06 is 3.50 eV, and without phonons nothing is absorbed between the two.", "The transition across r²SCAN's least direct gap, at a point near k = (0.43, 0.08, 0.43), is weak: its Kane energy 2|p|²/m is 0.07 eV, as a mean over polarisations (0.00 along a, 0.22 along b and 0.00 along c). The first transition at that point whose mean Kane energy is 1 eV or more lies 1.53 eV higher.", "The polarisations' onsets lie close together: their spread, from where one reaches 1 per μm to where all do, is 0.06 eV.", "Up to 11 eV, the mean ε₂, smoothed by 0.1 eV, has peaks of 3.8 at 4.8 eV, 8.5 at 6.1 eV and 9.4 at 7.7 eV."]}, "run_times": {"this_property": ["HSE06 single point with band energies (32 atoms, 18 k-points, bands at 7 k-points): 63 s on 32 vCPUs (AMD EPYC).", "r²SCAN single point with independent-particle optics (32 atoms, 32 k-points, 218 empty bands, k·p interpolation between the k-points): 15 min on 16 vCPUs (AMD EPYC).", "r²SCAN single point with independent-particle optics (32 atoms, 32 k-points, 1 k-point for the optics, 154 empty bands): 69 s on 4 vCPUs (AMD EPYC).", "Together these used 4.6 vCPU-hours."]}}